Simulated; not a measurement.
{"formula": "Sr2ZnSb2", "space_group": "Ibam", "property": "refractive index and optical absorption", "method": {"name": "r²SCAN+rVV10 by independent particles, moved to HSE06's gap, without excitons, local fields, phonons or spin–orbit coupling", "program": "dft", "known_error": "In our tests on 54 crystals with direct gaps over 1.2 eV, it missed the refractive index measured below the gap by 3% on average, while Abbe numbers were about a quarter too high, and absorption near the edge was often only half the measured."}, "notes": ["If p, d or f levels of Sb form a band edge, spin–orbit coupling mixes them, which can brighten a weak or forbidden transition, though not one that parity forbids, and can shrink the spread between polarisations.", "Coordinates of k are in the reciprocal axes of the conventional cell.", "The remaining notes are on the crystal's structure and ground state.", "With spin–orbit coupling a gap in r²SCAN+rVV10 is usually too narrow, so it needn't be nearer the real one than the gap without."], "caution": "Some of these results are doubtful; see the notes after them.", "values": {"refractive_index_at_long_wavelengths": 3.19, "electronic_permittivity": 10.2, "refractive_index_at_589_nm": 4.09, "refractive_index_at_589_nm_by_polarisation": {"along a": 3.89, "along b": 3.97, "along c": 4.41}, "birefringence_at_long_wavelengths": 0.189, "birefringence_at_589_nm": 0.521, "abbe_number": null, "onset_of_direct_absorption_at_1_per_μm_eV": 1.14, "onset_above_band_gap_eV": 0.71, "onset_of_direct_absorption_at_10_per_μm_eV": 2.05, "direct_absorption_at_589_nm_per_μm": 12, "efficiency_of_an_ideal_solar_cell_0.5_μm_thick_by_direct_absorption_percent": 6.6}, "structure": {"cell": {"a": 6.893, "b": 13.542, "c": 6.742}, "sites": [["Sr", "8j", 0.2038, 0.3632, 0], ["Zn", "4a", 0, 0, 0.25], ["Sb", "8j", 0.2153, 0.1156, 0]], "relaxed_in": "r²SCAN+rVV10", "starting_structure": "a guess, made by putting other elements into another crystal's structure, and relaxing or resizing it with learned potentials"}, "ground_state": {"method": "r²SCAN+rVV10", "program": "dft", "energy_above_hull_meV_per_atom": 0, "magnetic_order": "none"}, "notes_on_the_results": {"notes": ["Every transition is moved up by 0.29 eV, which makes the least direct gap 0.91 eV, as in HSE06. The band gap in HSE06 is 0.43 eV, and without phonons nothing is absorbed between the two.", "The transition across r²SCAN+rVV10's least direct gap, at the zone-boundary point k = (0, 1, 0), is forbidden or nearly so: its Kane energy 2|p|²/m is under 0.01 eV. The first transition at that point whose mean Kane energy is 1 eV or more lies 1.29 eV higher.", "Some polarisation reaches 1 per μm at 1.06 eV, and at 1.52 eV all of them do, a spread of 0.46 eV. By axis, it is first reached at 1.52 eV along a, 1.09 eV along b and 1.06 eV along c.", "Up to 8 eV, the mean ε₂, smoothed, has a peak of 14 at 3.4 eV.", "Light of 589 nm lies above the direct gap, so the index there is the real part of a complex one, which we haven't tested and which can change fast with the wavelength. The mean index rises by 0.0963 from 656 to 486 nm, for an Abbe number of 32.2, which doesn't count, since the crystal absorbs at or near those wavelengths.", "Sunlight (AM1.5G) offers 66.8 mA/cm² above the band gap of 0.43 eV, of which a film 500 nm thick on a mirror, with no reflection at its front, absorbs 42.5 by direct transitions. With only the radiative loss of a perfect absorber with that gap, a film's efficiency would be 6.6%. With so indirect a gap a real film also absorbs with a phonon's help, as silicon does, and could be far more efficient.", "Spin–orbit coupling, which is left out, narrows the least direct gap by 0.19 eV, and may move the onsets by as much. A solar cell's efficiency could be far from this one.", "The onsets share the error of HSE06's gap. In our tests on 27 semiconductors to which it gave under 1 eV, HSE06 missed the measured gap by 0.2 eV on average.", "The remaining notes are on the crystal's structure and ground state.", "In r²SCAN+rVV10, a gap as narrow as this crystal's is often half the real one, or less."]}, "run_times": {"this_property": ["HSE06 single point (10 atoms, 48 k-points): 17 s on 16 vCPUs (AMD EPYC).", "HSE06 single point with band energies (10 atoms, 48 k-points, bands at 4 k-points): 29 s on 16 vCPUs (AMD EPYC).", "r²SCAN+rVV10 single point with independent-particle optics, 2 runs (10 atoms, 120 k-points): 40 s (1 k-point for the optics, 37 empty bands) and 9.5 min (75 empty bands) on 4 vCPUs (AMD EPYC).", "Together these used 53 vCPU-minutes."]}}